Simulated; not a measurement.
{"formula": "Ba4YU3O12", "space_group": "C2/m", "property": "band gap", "method": {"name": "HSE06, without phonons or spin–orbit coupling", "program": "dft", "known_error": "We have no test on such magnets, and in our tests on four magnetic dioxides of actinides HSE06 missed the measured gap by 0.3 eV on average."}, "notes": ["The least direct gap is taken within one spin.", "Spin–orbit coupling, which is left out, splits a partly filled f shell, and may change this gap markedly.", "Coordinates of k are in the reciprocal axes of the conventional cell.", "The remaining notes are on the crystal's structure and ground state.", "The ground state's moments on uranium are the spins alone, without the orbital moments that spin–orbit coupling brings. The real moments on uranium, and their order, may be quite different, or they may vanish.", "r²SCAN+U can choose the wrong magnetic order, or give one to a crystal that really has none.", "With a U, an order of the f orbitals can distort a crystal far more than it really does."], "caution": "The crystal's structure or ground state is in some doubt; see the notes after the results.", "values": {"band_gap_eV": 2.09, "gap_type": "indirect, but nearly direct", "valence_top_at": "zone-boundary point k = (0, 0, 0.5)", "conduction_bottom_at": "zone-boundary point k = (0, 1, 0)", "least_direct_gap_eV": 2.12, "least_direct_gap_at": "zone-boundary point k = (0, 0, 0.5)", "band_gap_with_spin_orbit_eV": null, "sizes_of_the_largest_moments_within_atomic_spheres_μB": {"U": 1.62}}, "structure": {"cell": {"a": 8.743, "b": 12.496, "c": 7.605, "beta": 124.75}, "sites": [["Ba", "2a", 0, 0, 0], ["Ba", "2b", 0, 0.5, 0], ["Ba", "4f", 0.25, 0.25, 0.5], ["Y", "2c", 0, 0, 0.5], ["U", "2d", 0, 0.5, 0.5], ["U", "4e", 0.25, 0.25, 0], ["O", "4g", 0, 0.2135, 0], ["O", "4i", 0.2241, 0, 0.4314], ["O", "8j", 0.0783, 0.3778, 0.7382], ["O", "8j", 0.1614, 0.1286, 0.7509]], "relaxed_in": "r²SCAN+U (U = 1 eV on uranium)", "starting_structure": "a calculated one from the Alexandria database"}, "ground_state": {"method": "r²SCAN+U", "program": "dft", "energy_above_hull_meV_per_atom": 17, "band_gap_eV": 1.19, "band_gap_with_spin_orbit_eV": 0.92, "magnetic_order": "ferromagnetic", "kind_of_order_is_decided_in_this_method": false}, "notes_on_the_results": {"notes": ["Both edges belong to the majority spin.", "HSE06 with spin–orbit coupling isn't set up here for magnets. The change that the coupling makes in r²SCAN+U would leave a gap of 1.83 eV, but what it does to this partly filled shell there needn't hold in HSE06.", "The remaining notes are on the crystal's structure and ground state.", "The crystal's relaxation began in space group Im-3m with 20 atoms in the primitive cell, and didn't keep that symmetry.", "The magnetic order is undecided, since the lowest states are too close to rank with confidence.", "The gap depends on the order: in r²SCAN+U and on the same k-points, another state, with opposed spins and no net moment, has a gap that is 0.08 eV wider."]}, "run_times": {"this_property": ["HSE06 single point with band energies, 2 runs (20 atoms, 3×3×3 k-mesh, bands at 5 k-points, spin-polarised): 7.0 to 14 min each on 16 vCPUs (Intel Xeon).", "PBEsol+U single point, 2 runs (20 atoms, 8 k-points, spin-polarised): 32 s to 2.7 min each on 4 vCPUs (Intel Xeon).", "PBEsol+U search for the lowest filling of the orbitals (20 atoms, 8 k-points, spin-polarised, light settings): 3.8 min on 4 vCPUs (Intel Xeon).", "Together these used 6.0 vCPU-hours."]}}